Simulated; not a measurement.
{"formula": "Sc2VGaC", "space_group": "P4/mmm", "property": "orbital make-up of the electronic states", "method": {"name": "r²SCAN, with Löwdin's projections of the states", "program": "our DFT code", "known_error": "In our tests on 61 crystals, our DFT code and VASP agreed within 0.05 eV on a centre and 1 point on a share nine times in ten, but another choice of orbitals often changes a share by 10 to 60% of itself, and typically moves a centre by 0.1 eV, or by 0.3 for an early metal's d and 0.7 for a metal's p."}, "notes": ["Our DFT code projects the states on free atoms' orbitals, made orthogonal by Löwdin's method, and our own script averages over energy, so counts and shares are approximate.", "A shell's centre is the mean energy of the middle 80% of its filled states, over all its element's atoms, and its marks are the means around their 10% and 90% points. Its count includes its share of the bonds, so a formally empty shell has one too.", "Energies are from the Fermi level, and states are counted down to −17 eV. A shell may have gaps between its marks, so its centre is a mean and needn't be a level. Weight in a distant band can pull a mark far out, and the centre too.", "Densities of states are of both spins, and are converged to about 5%, except beside narrow peaks and in dips. Those at the Fermi level are averaged over about 0.1 eV, so beside a steep edge they take in its tail.", "The rest of the states lies in shells that aren't named, such as most elements' outer s, or in no orbital, as between the atoms. Most metals' empty p shells aren't projected on, so their neighbours' counts and shares take in part of that weight.", "The d shell of Sc is wide enough to take in part of the neighbours' states, so its weight in the filled states and at the Fermi level can be too high.", "The remaining notes are on the crystal's structure and ground state.", "r²SCAN can give a metal moments that are too large, or that the real one lacks, and can choose the wrong order."], "values": {"filled_shells": {"Sc 3d": {"electrons_per_atom": 1.8, "centre_eV": -2.27, "lower_mark_eV": null, "upper_mark_eV": -0.6}, "V 3d": {"electrons_per_atom": 3.7, "centre_eV": -1.89, "lower_mark_eV": -4.7, "upper_mark_eV": -0.6}, "Ga 4s": {"electrons_per_atom": 1.3, "centre_eV": -6.47, "lower_mark_eV": -7.1, "upper_mark_eV": -4.5}, "Ga 4p": {"electrons_per_atom": 2.7, "centre_eV": -1.89, "lower_mark_eV": -4.0, "upper_mark_eV": -1.0}, "C 2p": {"electrons_per_atom": 3.5, "centre_eV": -3.24, "lower_mark_eV": -4.6, "upper_mark_eV": -1.9}}, "states_at_the_fermi_level_per_eV_per_atom": 0.29, "mean_states_per_eV_per_atom_in_ranges_from_the_fermi_level": {"−1.5 to 0 eV": 0.59, "−0.3 to 0 eV": 0.24, "0 to 0.3 eV": 0.33, "0 to 1.5 eV": 0.59}, "shares_at_the_fermi_level_percent": {"Sc 3d": 44, "V 3d": 44, "Ga 4p": 4, "C 2p": 2, "Ga 4s": 1, "the rest": 5}, "states_at_the_fermi_level_per_eV_per_atom_of_its_element": {"Sc 3d": 0.32, "V 3d": 0.63, "Ga 4s": 0.007, "Ga 4p": 0.063, "C 2p": 0.027}}, "structure": {"cell": {"a": 4.489, "c": 4.002}, "sites": [["Sc", "2e", 0, 0.5, 0.5], ["V", "1a", 0, 0, 0], ["Ga", "1c", 0.5, 0.5, 0], ["C", "1b", 0, 0, 0.5]], "relaxed_in": "r²SCAN", "starting_structure": "a calculated one from the Alexandria database"}, "ground_state": {"method": "r²SCAN", "program": "our DFT code", "energy_above_hull_meV_per_atom": 47, "magnetic_order": "ferromagnetic"}, "notes_on_the_results": {"notes": ["Part of Sc 3d lies far down, among the s bands, which pull its lower mark down to −6.6 eV, so that isn't given as a value.", "Within 1.5 eV of the Fermi level the density of states, per eV and atom and averaged over about 0.1 eV, is highest (1.19) at the upper end of that range. Within 1.5 eV of the Fermi level it is lowest (0.23) at −0.25 eV."]}, "run_times": {"this_property": ["Our DFT code, r²SCAN single point with density of states (5 atoms, 576 k-points, 3,600-point k-mesh for the density of states, spin-polarised): 25 s on 16 vCPUs (Intel Xeon)."]}}